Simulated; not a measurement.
{"formula": "Sc2PdPt9", "space_group": "P4/mmm", "property": "plasma frequency and Fermi velocity", "method": {"name": "r²SCAN", "program": "The DFT code and BoltzTraP2 26.3.1", "known_error": "In our tests on 28 metals, its plasma frequencies missed the measured ones by 13% in the median and were mostly too high, most of all in the magnets Fe and FeSn, at 1.7 and 2.6 times the measured."}, "notes": ["BoltzTraP2 interpolated the bands from 4800 irreducible k-points. The sums over the Fermi surface are at 300 K, without spin–orbit coupling. The plasma frequency is Drude's, unscreened. All electrons are taken to have one mean free path λ, which isn't calculated. Correlations that make electrons heavier are left out."], "structure": {"cell": {"a": 3.959, "c": 11.923}, "sites": [["Sc", "2g", 0, 0, 0.3312], ["Pd", "1a", 0, 0, 0], ["Pt", "1c", 0.5, 0.5, 0], ["Pt", "2e", 0, 0.5, 0.5], ["Pt", "2h", 0.5, 0.5, 0.3334], ["Pt", "4i", 0, 0.5, 0.1668]], "relaxed_in": "r²SCAN", "starting_structure": "a calculated one from the Alexandria database"}, "values": {"plasma_frequency_eV": 4.42, "rms_fermi_velocity_1e5_m_per_s": 3.49, "resistivity_times_mean_free_path_1e-16_ohm_m2": 10.0, "lowest_plasma_frequency_eV": 3.42, "highest_plasma_frequency_eV": 4.84, "resistivity_times_mean_free_path_along_best_axis_1e-16_ohm_m2": 8.65, "resistivity_times_mean_free_path_along_worst_axis_1e-16_ohm_m2": 14.7}, "ground_state": {"method": "r²SCAN", "program": "dft", "energy_above_hull_meV_per_atom": 6, "magnetic_order": "none"}, "notes_on_the_results": {"notes": ["The plasma frequency is 4.84 eV in the ab plane and 3.42 along c, with a root mean square of 4.42. On their own k-mesh, these sums have 0.96 states per eV and atom at the Fermi level.", "The resistivity times λ is 8.65 × 10⁻¹⁶ Ω m² in the ab plane and 14.7 along c, with a harmonic mean of 10.0."]}, "run_times": {"this_property": ["r²SCAN single point with band energies (12 atoms, 256 k-points, bands at 56 k-points): 26 s on 4 vCPUs (AMD EPYC).", "r²SCAN single point with band energies, 17 runs (12 atoms, 256 k-points): from 13 s (bands at 126 k-points) to 30 s (bands at 702 k-points) on 16 vCPUs (AMD EPYC), summing to 7.2 min.", "BoltzTraP2, band interpolation and Boltzmann transport, 5 runs (12 atoms, 10 bands): from 5 s (56 irreducible k-points) to 34 s (1,800 irreducible k-points) on 4 vCPUs (AMD EPYC), summing to 61 s.", "BoltzTraP2, band interpolation and Boltzmann transport (12 atoms, 10 bands, 4,800 irreducible k-points): 3.3 min on 32 vCPUs (AMD EPYC).", "Together these used 3.8 vCPU-hours."]}}